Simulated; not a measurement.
{"formula": "AgInGeSe4", "space_group": "I-4", "property": "infrared spectrum", "method": {"name": "r²SCAN+rVV10, from the harmonic vibrations at Γ and the Born charges, with the response to a field in r²SCAN", "program": "dft", "known_error": "In our tests of r²SCAN on 200 measured infrared and Raman lines of 41 crystals, half of the frequencies were within 1.6% and nine in ten within 7%, soft ones worst, but no intensity was compared with a measurement."}, "notes": ["By symmetry, the optical modes are 3A, seen in Raman spectra alone; and 5B + 5E, seen in both Raman and infrared spectra.", "Only a few kinds of bond are examined in naming a mode's motion, so it may also stretch others.", "The lines are at their harmonic, transverse frequencies. Stability away from Γ wasn't calculated. Intensities are areas, averaged over directions and for a mole of the formula as it's written. A relative one has the largest as 100, and is null where symmetry forbids the line. Brackets give the direction of the field that is absorbed. Only the main shares of the kinetic energy are given.", "The remaining notes are on the crystal's structure and ground state.", "r²SCAN+rVV10 puts Cu's and Ag's filled d levels too high, so such a compound's gap is typically 0.6 to 1.1 eV too narrow, and can close."], "caution": "Some of these results are doubtful; see the notes after them.", "values": {"infrared_active_lines": 10, "strongest_line_cm-1": 279, "its_intensity_km_per_mol": 312, "total_intensity_km_per_mol": 1064, "highest_polar_longitudinal_frequency_cm-1": 291, "lines": [{"frequency_cm-1": 43, "symmetry": "E (⊥ c)", "relative_intensity": 4, "raman_active": true, "kinetic_energy": "Se 47%, Ag 43%"}, {"frequency_cm-1": 60, "symmetry": "B (∥ c)", "relative_intensity": 1, "raman_active": true, "kinetic_energy": "Ag 51%, In 28%, Se 19%"}, {"frequency_cm-1": 83, "symmetry": "E (⊥ c)", "relative_intensity": 7, "raman_active": true, "kinetic_energy": "Se 39%, In 35%, Ge 16%"}, {"frequency_cm-1": 123, "symmetry": "B (∥ c)", "relative_intensity": 6, "raman_active": true, "kinetic_energy": "Se 71%, Ge 26%"}, {"frequency_cm-1": 124, "symmetry": "A", "relative_intensity": null, "raman_active": true, "kinetic_energy": "Se 100%"}, {"frequency_cm-1": 145, "symmetry": "B (∥ c)", "relative_intensity": 25, "raman_active": true, "kinetic_energy": "Se 41%, Ag 28%, In 24%"}, {"frequency_cm-1": 146, "symmetry": "E (⊥ c)", "relative_intensity": 11, "raman_active": true, "kinetic_energy": "Se 62%, Ag 29%"}, {"frequency_cm-1": 170, "symmetry": "A", "relative_intensity": null, "raman_active": true, "kinetic_energy": "Se 100%"}, {"frequency_cm-1": 206, "symmetry": "A", "relative_intensity": null, "raman_active": true, "kinetic_energy": "Se 100%"}, {"frequency_cm-1": 208, "symmetry": "E (⊥ c)", "relative_intensity": 100, "raman_active": true, "kinetic_energy": "Se 63%, In 35%"}, {"frequency_cm-1": 221, "symmetry": "B (∥ c)", "relative_intensity": 28, "raman_active": true, "kinetic_energy": "Se 72%, In 27%"}, {"frequency_cm-1": 239, "symmetry": "B (∥ c)", "relative_intensity": 60, "raman_active": true, "kinetic_energy": "Ge 54%, Se 45%", "motion": "stretches Ge–Se"}, {"frequency_cm-1": 279, "symmetry": "E (⊥ c)", "relative_intensity": 100, "raman_active": true, "kinetic_energy": "Ge 62%, Se 37%", "motion": "stretches Ge–Se"}]}, "structure": {"cell": {"a": 6.02, "c": 10.547}, "sites": [["Ag", "2a", 0, 0, 0], ["In", "2b", 0, 0, 0.5], ["Ge", "2c", 0, 0.5, 0.25], ["Se", "8g", 0.2435, 0.2524, 0.356]], "relaxed_in": "r²SCAN+rVV10", "starting_structure": "a calculated one from the Alexandria database"}, "ground_state": {"method": "r²SCAN+rVV10", "program": "dft", "energy_above_hull_meV_per_atom": 19, "magnetic_order": "none"}, "notes_on_the_results": {"notes": ["The second strongest line, at 208 cm⁻¹, is 100% as strong as the strongest, so a small error could make them change places.", "The Born charges, as means over directions and each element's atoms, are 1.08 for Ag, 2.92 for In, 2.75 for Ge and −1.69 for Se. A line's dipole needn't follow from the mean Born charges, since their principal values run from −2.60 to −0.98 for Se.", "The remaining notes are on the crystal's structure and ground state.", "The crystal lies 19 meV per atom above another structure of this formula, one from the Materials Project in space group I-4 too but with its atoms arranged differently."]}, "run_times": {"this_property": ["r²SCAN+rVV10 finite-difference Γ-point phonons with their ground state (7 atoms, 5×5×5 k-mesh): 45 s on 16 vCPUs (AMD EPYC).", "r²SCAN DFPT permittivity and Born charges with their ground state (7 atoms, 5×5×5 k-mesh, further k-points of its own for the field's response): 23 s on 16 vCPUs (AMD EPYC).", "Together these used 18 vCPU-minutes."]}}